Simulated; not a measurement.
{"formula": "YCuGa2", "space_group": "Cmmm", "property": "orbital make-up of the electronic states", "method": {"name": "r²SCAN, with Löwdin's projections of the states", "program": "our DFT code", "known_error": "In our tests on 61 crystals, our DFT code and VASP agreed within 0.05 eV on a centre and 1 point on a share nine times in ten, but another choice of orbitals often changes a share by 10 to 60% of itself, and typically moves a centre by 0.1 eV, or by 0.3 for an early metal's d and 0.7 for a metal's p."}, "notes": ["Our DFT code projects the states on free atoms' orbitals, made orthogonal by Löwdin's method, and our own script averages over energy, so counts and shares are approximate.", "A shell's centre is the mean energy of the middle 80% of its filled states, over all its element's atoms, and its marks are the means around their 10% and 90% points. Its count includes its share of the bonds, so a formally empty shell has one too.", "Energies are from the Fermi level, and states are counted down to −12 eV, or −17 for Y 4d, Ga 4s and Ga 4p. A shell may have gaps between its marks, so its centre is a mean and needn't be a level. Weight in a distant band can pull a mark far out, and the centre too.", "Densities of states are of both spins, and are converged to about 5%, except beside narrow peaks and in dips. Those at the Fermi level are averaged over about 0.1 eV, so beside a steep edge they take in its tail.", "The rest of the states lies in shells that aren't named, such as most elements' outer s, or in no orbital, as between the atoms. Most metals' empty p shells aren't projected on, so their neighbours' counts and shares take in part of that weight.", "The d shell of Y is wide enough to take in part of the neighbours' states, so its weight in the filled states and at the Fermi level can be too high."], "values": {"filled_shells": {"Y 4d": {"electrons_per_atom": 2.0, "centre_eV": -2.2, "lower_mark_eV": -6.7, "upper_mark_eV": -0.3}, "Cu 3d": {"electrons_per_atom": 9.7, "centre_eV": -3.61, "lower_mark_eV": -4.4, "upper_mark_eV": -2.7}, "Ga 4s": {"electrons_per_atom": 1.1, "centre_eV": -6.82, "lower_mark_eV": -9.4, "upper_mark_eV": -2.6}, "Ga 4p": {"electrons_per_atom": 2.5, "centre_eV": -2.87, "lower_mark_eV": -7.2, "upper_mark_eV": -0.6}}, "states_at_the_fermi_level_per_eV_per_atom": 0.45, "mean_states_per_eV_per_atom_in_ranges_from_the_fermi_level": {"−1.5 to 0 eV": 0.52, "−0.3 to 0 eV": 0.47, "0 to 0.3 eV": 0.44, "0 to 1.5 eV": 0.3}, "shares_at_the_fermi_level_percent": {"Y 4d": 44, "Ga 4p": 40, "Cu 3d": 8, "Ga 4s": 3, "the rest": 5}, "states_at_the_fermi_level_per_eV_per_atom_of_its_element": {"Y 4d": 0.78, "Cu 3d": 0.15, "Ga 4s": 0.028, "Ga 4p": 0.36}}, "structure": {"cell": {"a": 4.098, "b": 17.627, "c": 4.051}, "sites": [["Y", "4i", 0, 0.3551, 0], ["Cu", "4j", 0, 0.0789, 0.5], ["Ga", "2a", 0, 0, 0], ["Ga", "2c", 0.5, 0, 0.5], ["Ga", "4j", 0, 0.2131, 0.5]], "relaxed_in": "r²SCAN", "starting_structure": "a calculated one from the Open Quantum Materials Database"}, "ground_state": {"method": "r²SCAN", "program": "our DFT code", "energy_above_hull_meV_per_atom": 10, "magnetic_order": "none"}, "notes_on_the_results": {"notes": ["Within 1.5 eV of the Fermi level the density of states, per eV and atom and averaged over about 0.1 eV, is highest (0.58) at −1.35 eV. Within 1.5 eV of the Fermi level it is lowest (0.16) at +1.30 eV.", "The remaining notes are on the crystal's structure and ground state.", "The crystal lies 10 meV per atom above another structure of this formula, one built by analogy with a form of CeCuGa₂, in space group Cmcm."]}, "run_times": {"this_property": ["Our DFT code, r²SCAN single point with density of states (8 atoms, 9×9×9 k-mesh, 4,624-point k-mesh for the density of states): 45 s on 16 vCPUs (AMD EPYC)."]}}